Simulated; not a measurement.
{"formula": "Fr2CdFe(CN)6", "space_group": "Fm-3m", "property": "relaxed structure and formation energy", "method": {"name": "r²SCAN", "program": "dft", "known_error": "On compounds other than oxides and halides in our tests, it missed measured formation enthalpies by 0.06 eV per atom and volumes by 1.6% on average."}, "notes": ["DFT took every step of the relaxation. No distortion of lower symmetry was looked for, except any that an order of spins or orbitals brings, so the crystal may be unstable against one.", "The values with spin–orbit coupling rest on a further run, with no atom moved. All the others leave it out.", "The hull is built from a list of measured and predicted phases of these elements, in the same method. Most of those were relaxed by a learned potential and then loosely by DFT, which in a few left the potential's cell as it was.", "Our list of phases has no other structure of this formula, so none was compared.", "Nearly all the compounds of Fr from which the hull is built are copies of like elements' compounds, so a missing competing phase is likelier than usual.", "Francium has no stable isotope, so this crystal is radioactive.", "The gap in r²SCAN is typically 20 to 30% too narrow, by our tests."], "values": {"formation_energy_eV_per_atom": -0.182, "energy_above_hull_meV_per_atom": 0, "band_gap_eV": 4.54, "gap_is_direct": false, "least_direct_gap_eV": 4.72, "density_g_per_cm3": 4.15, "volume_Å3_per_atom": 19.29, "magnetic_order": "none", "formation_energy_with_spin_orbit_eV_per_atom": -0.181, "band_gap_with_spin_orbit_eV": 4.52, "least_direct_gap_with_spin_orbit_eV": 4.69, "dimensions_of_bonding": 3, "is_polar": false, "nearest_neighbours_Å": {"C–N": 1.17, "Fe–C": 1.88, "Cd–N": 2.32, "Fr–N": 3.81}, "neighbours": {"Fr": "12 N at 3.81 Å and 12 C at 3.88 Å", "Cd": "6 N at 2.32 Å [CdN₆ octahedron]", "Fe": "6 C at 1.88 Å [FeC₆ octahedron]", "C": "1 N at 1.17 Å, 1 Fe at 1.88 Å (N–C–Fe 180°) and 4 Fr at 3.88 Å", "N": "1 C at 1.17 Å, 1 Cd at 2.32 Å (C–N–Cd 180°) and 4 Fr at 3.81 Å"}, "lowest_mixture_of_other_formulas": [{"formula": "Fr2CN2", "space_group": "Immm", "share_of_atoms": 0.312, "formation_energy_eV_per_atom": -0.492, "structure_is_by_analogy": true}, {"formula": "CdCN2", "space_group": "R-3m", "share_of_atoms": 0.25, "formation_energy_eV_per_atom": -0.021, "structure_is_from": "the Materials Project"}, {"formula": "C", "share_of_atoms": 0.25}, {"formula": "FeN", "space_group": "F-43m", "share_of_atoms": 0.125, "formation_energy_eV_per_atom": -0.15, "structure_is_from": "the Materials Project"}, {"formula": "N2", "space_group": "Pa-3", "share_of_atoms": 0.062, "formation_energy_eV_per_atom": -0.016, "structure_is_from": "the Materials Project"}], "energy_above_that_mixture_meV_per_atom": -3}, "structure": {"cell": {"a": 10.727}, "sites": [["Fr", "8c", 0.25, 0.25, 0.25], ["Cd", "4a", 0, 0, 0], ["Fe", "4b", 0.5, 0.5, 0.5], ["C", "24e", 0.3251, 0, 0], ["N", "24e", 0.2162, 0, 0]], "relaxed_in": "r²SCAN", "before_relaxation": {"source": "a guess, made by putting other elements into another crystal's structure, with its cell estimated from like compounds, by learned potentials and a fit to DFT's volumes", "space_group": "Fm-3m", "cell": {"a": 10.885}, "sites": [["Fr", "8c", 0.25, 0.25, 0.25], ["Cd", "4a", 0, 0, 0], ["Fe", "4b", 0.5, 0.5, 0.5], ["C", "24e", 0.3256, 0, 0], ["N", "24e", 0.2169, 0, 0]]}}, "notes_on_the_results": {"notes": ["The formation energy is relative to bcc Fr (a calculated form, as the solid has never been made), hcp Cd, ferromagnetic bcc Fe, graphite and N₂ molecules.", "The relaxed crystal is itself among the listed phases, one built by analogy with a form of Cs₂CdFeC₆N₆.", "No moments survive from a start with parallel spins.", "The band gap is indirect, from X to Γ. The least direct gap lies at X."]}, "run_times": {"relaxation_and_ground_state": ["r²SCAN single point, 3 runs (16 atoms): from 7 s (3×3×3 k-mesh) to 20 s (3×3×3 k-mesh, spin-polarised) on 4 vCPUs (Intel Xeon), summing to 38 s.", "r²SCAN relaxation (16 atoms, 3×3×3 k-mesh, 5 steps): 25 s on 4 vCPUs (Intel Xeon).", "r²SCAN single point with band energies, 2 runs (16 atoms, 3×3×3 k-mesh): 15 s (bands at 5 k-points) and 21 s (bands at 21 k-points) on 4 vCPUs (Intel Xeon).", "r²SCAN+SOC single point with band energies (16 atoms, 3×3×3 k-mesh, bands at 8 k-points): 27 s on 16 vCPUs (Intel Xeon).", "Together these used 14 vCPU-minutes."]}}